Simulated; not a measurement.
{"formula": "Nb2F5", "space_group": "Im-3m", "property": "electric field gradients and quadrupole couplings", "method": {"name": "r²SCAN", "program": "dft", "known_error": "In our tests on 74 crystals, none a known magnet or with a U, 83 quadrupole couplings lay typically 10% from the measured ones, but small ones can be far off, and in four salts with nearly degenerate d orbitals Fe's Mössbauer splittings were mostly 1.6 to 3 times too large."}, "notes": ["The gradients are for atoms at rest. Vzz is the tensor's principal value of largest size. A coupling is the size of eQVzz/h, for the isotope's tabulated quadrupole moment Q (Stone, IAEA, INDC(NDS)-0833, 2021). A site's number counts its element's sites in the structure's order.", "The gradients are those of the magnetic state, whose order, uneven filling of the orbitals or slight distortion can give a site a gradient or an asymmetry that the structure's symmetry forbids. Where it makes a site's atoms differ, the largest is given. An NQR line leaves out the hyperfine field of that order, which would split it.", "The remaining notes are on the crystal's structure and ground state.", "r²SCAN can choose the wrong magnetic order, or give one to a crystal that really has none."], "caution": "The crystal's structure or ground state is in some doubt; see the notes after the results.", "values": {"sites": {"Nb": {"Vzz_1e21_V_per_m2": -13.6, "asymmetry": 0.0, "Vzz_axis": "along ⟨100⟩ (towards a neighbouring F)", "isotope": "93Nb", "quadrupole_coupling_size_MHz": 105, "highest_NQR_line_MHz": 17.5}, "F1": {"Vzz_1e21_V_per_m2": 10.3, "asymmetry": 0.0}, "F2": {"Vzz_1e21_V_per_m2": -4.21, "asymmetry": 0.16}}}, "structure": {"cell": {"a": 8.202}, "sites": [["Nb", "12e", 0.2404, 0, 0], ["F", "6b", 0, 0.5, 0.5], ["F", "24h", 0, 0.2514, 0.2514]], "relaxed_in": "r²SCAN", "starting_structure": "a measured one from the Crystallography Open Database"}, "ground_state": {"method": "r²SCAN", "program": "dft", "energy_above_hull_meV_per_atom": 0, "magnetic_order": "ferromagnetic", "kind_of_order_is_decided_in_this_method": false}, "notes_on_the_results": {"notes": ["Among the atoms of Nb, Vzz lies along 3 different directions.", "By Löwdin's projections, Nb's d orbitals hold 3.44 electrons, and dxy + dx²−y² − (dxz + dyz)/2 − dz² is −0.62, with z along the axis of Vzz. These counts move charge from anions to cations, so they compare only between sites with like neighbours, and to about 0.03 electron. A positive imbalance makes Vzz more positive, but uneven p orbitals, which aren't counted, often outweigh it.", "The remaining notes are on the crystal's structure and ground state.", "In r²SCAN, a gap as narrow as this crystal's is often half the real one, or less."]}, "run_times": {"this_property": ["r²SCAN single point with electric field gradients (21 atoms, 6×6×6 k-mesh, spin-polarised): 12 s on 16 vCPUs (AMD EPYC).", "r²SCAN single point (21 atoms, 6×6×6 k-mesh, spin-polarised): 14 s on 16 vCPUs (AMD EPYC).", "Together these used 6.9 vCPU-minutes."]}}